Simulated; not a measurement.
{"formula": "LiSr3OsO6", "space_group": "R-3c", "property": "lattice thermal conductivity", "of": {"temperature_K": 600}, "method": {"name": "the phonons' Boltzmann equation with three-phonon, four-phonon and isotope scattering but none by spins, and wave-like tunnelling between branches, on forces from r²SCAN", "program": "The DFT code, phono3py 4.13 and FourPhonon 1.3, with our own scripts for the force constants", "known_error": "In our tests near 300 K, some in PBEsol, crystals that were too anharmonic for this method or had imaginary modes came out at 0.3 to 4 times the measured value."}, "notes": ["The crystal is taken as perfectly ordered, and any mixing of its elements on one kind of site, as in a solid solution, would usually lower the conductivity, and greatly if their masses differ widely.", "The forces are those of the antiferromagnetic state that was calculated, at 0 K. Heat that the spins carry is left out, and so is their scattering of phonons. That scattering would lower the lattice's part, above all where the spins are disordered. In our test at 300 K, MnF₂, MnO and MnTe, and NiO and Fe₂O₃ with a U, came out at 0.7 to 1.4 times their measured conductivities, but Cr₂O₃ at 3.4 times.", "Wavevectors q are in the reciprocal axes of the conventional cell.", "The values leave out spin–orbit coupling.", "The remaining notes are on the crystal's structure and ground state.", "With spin–orbit coupling a gap in r²SCAN is usually too narrow, so it needn't be nearer the real one than the gap without.", "The magnetic orders were compared without spin–orbit coupling, which is strong on Os, and can change which is lowest.", "r²SCAN can choose the wrong magnetic order, or give one to a crystal that really has none."], "caution": "Some of these results are doubtful; see the notes after them.", "values": {"conductivity_W_per_m_K": null}, "structure": {"cell": {"a": 9.672, "c": 11.131}, "sites": [["Li", "6a", 0, 0, 0.25], ["Sr", "18e", 0.357, 0, 0.25], ["Os", "6b", 0, 0, 0], ["O", "36f", 0.0218, 0.1742, 0.3948]], "relaxed_in": "r²SCAN", "starting_structure": "a guess, made by putting other elements into another crystal's structure, and relaxing or resizing it with learned potentials"}, "ground_state": {"method": "r²SCAN", "program": "dft", "energy_above_hull_meV_per_atom": 0, "magnetic_order": "antiferromagnetic"}, "notes_on_the_results": {"notes": ["The conductivity isn't settled, since at 600 K the calculated widths of its phonons are on average 12.8% of their frequencies, and we trust this perturbation theory only up to 8%. Without four-phonon scattering, whose calculated rates are unsure once they are so high, the mean width would be 5.9%. The fitted force constants give no imaginary phonon.", "The solution itself came to 1.74 W/(m K), as a mean over directions. That and the figures below may be far off, and count as no values. In our tests, crystals that were too anharmonic mostly came out at 0.4 to 0.9 times their measured conductivities, but CuI at 4 times. The force constants were fitted to the forces in 64 randomly displaced supercells, with Born charges found by perturbation theory with PBEsol+U, on the crystal as relaxed in that, with a U of 2.5 eV on Os.", "By direction, the solution came to 1.69 W/(m K) in the plane of a and b, and 1.85 along c.", "The heat capacity is 2.87 MJ/(m³ K). In displacements as large as classical thermal motion's, the cubic forces are 23% of the harmonic ones. The strongest bonds set that figure, which says little of a loosely held atom. Over all the modes, most of which carry little heat, the phonons' widths are on average 12.8% of their frequencies, and would be 5.9% without four-phonon scattering. Four-phonon collisions make 21% of the scattering of those that carry the heat.", "Half of the heat is carried by phonons below 57 cm⁻¹, and nine tenths below 161, in a spectrum that reaches 705 and whose widest gap runs from 418 to 516. Half is carried by free paths of over 10 nm, in modes that hold 0.59% of the heat capacity. Half is carried by phonons that are faster than 2.9 km/s, and half by those that live longer than 2.8 ps. These medians follow whichever modes still carry the heat, so more scattering can raise them.", "By frequency, in steps of 50 cm⁻¹ from zero, the shares of the heat are 41, 41, 8, 2, 1, 1, 2 and 1%, with 4% above 400. By branch, counted from the lowest at each wavevector, the first 6 carry 20, 28, 29, 4, 2 and 2%, and the other 60 together 15%.", "These are the 8 modes with the largest shares of the heat on this mesh of 375 wavevectors, each with its number of equivalent wavevectors, its frequency, speed and lifetime, and their joint share: branch 3 at q = (1/5, 0, 0), ×6, 45 cm⁻¹, 5.5 km/s, 6.8 ps, 7.3%; branch 2 at q = (1/5, 0, 0), ×6, 25 cm⁻¹, 3.1 km/s, 11 ps, 4.0%; branch 1 at q = (1/5, 0, 0), ×6, 22 cm⁻¹, 2.7 km/s, 12 ps, 3.3%; branch 3 at q = (0, 1/5, 1/5), ×6, 53 cm⁻¹, 5.1 km/s, 4.2 ps, 3.2%; branch 2 at q = (1/5, 0, 1/5), ×6, 32 cm⁻¹, 3.2 km/s, 10 ps, 3.1%; branch 2 at q = (0, 1/5, 1/5), ×6, 32 cm⁻¹, 3.2 km/s, 9.3 ps, 2.8%; branch 3 at q = (0, 0, 1/5), ×2, 32 cm⁻¹, 5.3 km/s, 9.2 ps, 2.4%; branch 3 at q = (1/5, 1/5, 1/5), ×12, 79 cm⁻¹, 4.7 km/s, 2.2 ps, 2.3%. The modes nearest Γ also stand for the longer waves that the mesh misses, so their shares, and those of the lowest frequencies, depend on the mesh. The four-phonon rates are sampled at random, so the lifetime and share of a mode that is scattered mostly that way can be far off.", "It would be 23% higher without four-phonon scattering, the same with one isotope of each element, and the same by relaxation times, which treat every collision as resisting the flow. Tunnelling between modes gives 32% of it, or 0.55 W/(m K), which is left out of the shares of the heat above. Our own correction for the longest sound waves, which phono3py's mesh samples poorly, gives 10% of the conductivity. In grains of 100 nm, whose walls scatter every phonon, it is 1.56 W/(m K), or 90% as much. That includes 0.55 W/(m K) of tunnelling, which was calculated again with the walls' scattering added to the modes' widths. Of the heat in those grains, tunnelling aside, half is carried below 64 cm⁻¹ and nine tenths below 229, and the lowest three branches carry 73%. With tunnelling, the conductivity within such a grain is 1.51 W/(m K) along a, 1.51 along b and 1.66 along c. Tunnelling isn't calculated again for the mean values without four-phonon scattering and with one isotope of each element, but is held at 0.55 W/(m K).", "By the fitted force constants, the lowest optical mode at Γ is 108 cm⁻¹, with 75% of its kinetic energy on Sr and 20% on Os; and the lowest mode of the waves that double the cell, at q = (0, 1/2, 1), is 71 cm⁻¹, moving the atoms mostly perpendicular to c, with 46% of its kinetic energy on Sr, 39% on Os and 14% on O. A mode can be low because its atoms are heavy, so these shares needn't show which atom is held most loosely.", "At 600 K its phonons are strongly damped. Heat then also shifts their frequencies, which is left out, and can change the value by a third or more.", "A separate calculation of its harmonic spectrum, by frozen waves, found no imaginary mode at its own wavevectors.", "The remaining notes are on the crystal's structure and ground state.", "Without a U, the gap in r²SCAN of a compound with moments on an open d shell can be several times too narrow."]}, "run_times": {"this_property": ["Drawing of randomly displaced supercells: 3 s on 4 vCPUs (AMD EPYC).", "r²SCAN single point, 68 runs (spin-polarised): from 17 s (88 atoms, 4 k-points) to 1.7 min (88 atoms, 2×2×2 k-mesh) on 16 vCPUs (Intel Xeon), summing to 58 min.", "PBEsol+U single point (22 atoms, 32 k-points, spin-polarised): 15 s on 4 vCPUs (Intel Xeon).", "PBEsol+U single point (22 atoms, 128 k-points, spin-polarised): 15 s on 16 vCPUs (Intel Xeon).", "PBEsol+U relaxation (22 atoms, 32 k-points, spin-polarised, 6 steps): 12 s on 16 vCPUs (Intel Xeon).", "PBEsol+U single point with band energies, 4 runs (22 atoms, 128 k-points, spin-polarised): from 11 s (bands at 4 k-points) to 25 s (bands at 55 k-points) on 16 vCPUs (Intel Xeon), summing to 67 s.", "PBEsol+U DFPT permittivity and Born charges with their ground state (22 atoms, 108 k-points, further k-points of its own for the field's response, spin-polarised): 80 s on 16 vCPUs (Intel Xeon).", "phono3py and FourPhonon, phonon Boltzmann transport with three-phonon scattering and randomly sampled four-phonon processes, after a fit of force constants to given forces (22 atoms, 375 three-phonon q-points): 3.8 min on 16 vCPUs (AMD EPYC).", "Together these used 17 vCPU-hours."]}}